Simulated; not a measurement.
{"formula": "CuGaS2", "space_group": "I-42d", "property": "Pockels effect", "method": {"name": "r²SCAN perturbation theory for χ⁽²⁾, the Raman tensors, the Born charges and the vibrations at Γ, in a clamped cell at 0 K and at low optical frequency", "program": "The DFT code, with our own scripts for combining those by Veithen, Gonze and Ghosez's formula", "known_error": "In our tests on three crystals whose gaps in r²SCAN are under 1.5 eV, CdSe's r was 0.9 times the measured one, GaAs's 1.4 times, and CuCl's had the wrong sign."}, "notes": ["r is in Voigt's notation, with x, y and z along a, b and c. Symmetry gives the entries that aren't listed, and all change sign in the inverted crystal.", "Each largest value is over all polarisations of the light and directions of the field. The field's sense, which isn't given, is the one that makes r positive, and its parts' signs follow that.", "A field E changes the refractive index n by −n³rE/2.", "Where copper's 3d shell is filled, it lies too high in r²SCAN, which tends to make the gap far too narrow, so the electrons' response may be several times too large.", "The remaining notes are on the crystal's structure and ground state.", "r²SCAN puts Cu's and Ag's filled d levels too high, so such a compound's gap is typically 0.6 to 1.1 eV too narrow, and can close."], "values": {"largest_r_pm_per_V": 2.14, "largest_n3r_pm_per_V": 43.4, "largest_n3r_over_the_permittivity_along_the_field_pm_per_V": 4.47, "of_the_largest_r": {"light_polarised": "at θ = 53° from z and φ = 45° from x", "field": "at θ = 58° from z and φ = 45° from x", "electrons_part_pm_per_V": 1.21, "ions_part_pm_per_V": 0.94, "clamped_permittivity_along_the_field": 9.73, "vibrations_that_give_most": [{"frequency_cm-1": 267, "part_pm_per_V": 0.71, "kinetic_energy": "79% on S and 15% on Cu"}, {"frequency_cm-1": 254, "part_pm_per_V": 0.55, "kinetic_energy": "74% on S, 16% on Cu and 10% on Ga"}, {"frequency_cm-1": 361, "part_pm_per_V": -0.23, "kinetic_energy": "83% on S and 16% on Ga"}]}, "r_pm_per_V": {"r41": -1.89, "r63": -1.78}, "electrons_parts_pm_per_V": {"r41": -1.05, "r63": -1.04}, "ions_parts_pm_per_V": {"r41": -0.84, "r63": -0.74}, "refractive_indices_for_light_polarised": {"across c": 2.728, "along c": 2.719}}, "measured": ["Measured: refractive index 2.5051 (at 2000 nm, in the basal plane).", "Measured: refractive index 2.7019 (at 600 nm, along c).", "Measured: refractive index 2.4429 (at 10000 nm, in the basal plane).", "Measured: refractive index 2.4991 (at 2000 nm, along c)."], "structure": {"cell": {"a": 5.319, "c": 10.513}, "sites": [["Cu", "4a", 0, 0, 0], ["Ga", "4b", 0, 0, 0.5], ["S", "8d", 0.2501, 0.25, 0.125]], "relaxed_in": "r²SCAN", "starting_structure": "a measured one from the Crystallography Open Database"}, "ground_state": {"method": "r²SCAN", "program": "dft", "energy_above_hull_meV_per_atom": 0, "magnetic_order": "none"}, "notes_on_the_results": {"notes": ["The electrons' response keeps r²SCAN's own gap, which is about 1.3 eV on its k-mesh, though a mesh can miss the band edges. The cell is clamped, as above its acoustic resonances, so the part that a piezoelectric strain adds is left out.", "The product n³r is largest for about the same light and field as r.", "The ratio of n³r to the clamped permittivity along the field is largest for about the same light and field as r."]}, "run_times": {"this_property": ["r²SCAN DFPT Raman tensors and χ⁽²⁾ with their ground state (8 atoms, 5×5×5 k-mesh, 640-point k-mesh for the field's response in a reduced basis): 36 min on 16 vCPUs (AMD EPYC).", "r²SCAN DFPT Γ-point phonons, permittivity and Born charges with their ground state (8 atoms, 147 k-points, 960-point k-mesh for the field's response in a reduced basis): 5.2 min on 16 vCPUs (AMD EPYC).", "Together these used 11 vCPU-hours."]}}